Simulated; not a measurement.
{"formula": "Ag2ThCl6", "space_group": "Pnnm", "property": "relaxed structure and formation energy", "method": {"name": "r²SCAN+rVV10", "program": "our DFT code"}, "notes": ["The values with spin–orbit coupling rest on a further run, with no atom moved. All the others leave it out. In our tests on ThN and ThTe, the coupling raised the formation energy by 0.01 eV per atom in our DFT code, but by 0.06 and 0.03 in VASP.", "The hull is built from a list of measured and predicted phases of these elements, in the same method. Most of those were relaxed by a learned potential and then loosely by DFT, which in a few left the potential's cell as it was.", "In our tests the cohesive energies of 22 transition metals missed by 0.4 eV per atom on average, and a compound carries its elements' errors in proportion.", "In our tests the cohesive energies of Th to Cm missed by up to 1 eV per atom.", "A label such as Cl1 counts that element's sites, in the structure's order.", "The formation energy is relative to fcc Ag, fcc Th and Cl₂ molecules.", "Our list of phases has no other structure of this formula, so none was compared.", "Thorium has no stable isotope, so this crystal is radioactive.", "r²SCAN+rVV10 puts Cu's and Ag's filled d levels too high, so such a compound's gap is typically 1 to 2 eV too narrow, and can close."], "structure": {"cell": {"a": 6.153, "b": 6.727, "c": 11.591}, "sites": [["Ag", "4e", 0, 0, 0.1683], ["Th", "2c", 0, 0.5, 0], ["Cl", "4g", 0.2551, 0.1733, 0], ["Cl", "8h", 0.2481, 0.1682, 0.3364]], "relaxed_in": "r²SCAN+rVV10", "before_relaxation": {"source": "a calculated one from the Alexandria database", "space_group": "P2_1/c", "cell": {"a": 6.875, "b": 6.884, "c": 13.686, "beta": 117.55}, "sites": [["Ag", "4e", 0.4191, 0.1545, 0.8441], ["Th", "2a", 0, 0, 0], ["Cl", "4e", 0.0455, 0.1785, 0.8364], ["Cl", "4e", 0.2402, 0.6983, 0.9923], ["Cl", "4e", 0.3753, 0.1733, 0.1562]]}}, "values": {"formation_energy_eV_per_atom": -1.686, "energy_above_hull_meV_per_atom": 51, "cohesive_energy_eV_per_atom": 3.97, "band_gap_eV": 3.45, "gap_is_direct": true, "least_direct_gap_eV": 3.45, "density_g_per_cm3": 4.57, "volume_Å3_per_atom": 26.65, "magnetic_order": "none", "formation_energy_with_spin_orbit_eV_per_atom": -1.683, "band_gap_with_spin_orbit_eV": 3.43, "least_direct_gap_with_spin_orbit_eV": 3.43, "dimensions_of_bonding": 3, "is_polar": false, "nearest_neighbours_Å": {"Th–Cl": 2.7, "Ag–Cl": 2.72}, "neighbours": {"Ag": "6 Cl (4 at 2.72 and 2 at 2.76 Å) [AgCl₆ octahedron]", "Th": "6 Cl at 2.70 Å [ThCl₆ octahedron]", "Cl1": "1 Th at 2.70 Å and 2 Ag at 2.76 Å", "Cl2": "1 Th at 2.70 Å and 2 Ag at 2.72 Å"}, "shortest_distances_of_other_pairs_Å": {"Ag–Th": 3.89, "Ag–Ag": 3.9}, "lowest_mixture_of_other_formulas": [{"formula": "ThCl4", "space_group": "I4_1/a", "share_of_atoms": 0.556, "formation_energy_eV_per_atom": -2.589, "structure_is_from": "the Materials Project"}, {"formula": "AgCl", "space_group": "Fm-3m", "share_of_atoms": 0.444, "formation_energy_eV_per_atom": -0.673, "structure_is_from": "the Materials Project"}], "energy_above_that_mixture_meV_per_atom": 51}, "notes_on_the_results": {"notes": ["DFT reaches this structure both by itself and after a learned potential has taken the relaxation's first steps. No distortion of lower symmetry was looked for, except any that an order of spins or orbitals brings, so the crystal may be unstable against one.", "The crystal's relaxation began in space group P2_1/c with 18 atoms in the primitive cell, and ended within 0.03 Å of the higher symmetry of space group Pnnm.", "Through its 6 Cl, Ag shares edges with 1 Ag and 2 Th, and corners with 4 Ag (Ag–Cl–Ag 130°) and 2 Th. Through its 6 Cl, Th shares edges with 4 Ag, and corners with 4 Ag.", "No moments survive from a start with parallel spins.", "The band gap is direct, at Γ. The valence bands are as high at a point near k = (0, 0.33, 0), to within 0.01 eV. Here k is in the reciprocal axes of the conventional cell."], "on_the_method": {"known_error": "On compounds with a large volume per atom in our tests, it missed measured formation enthalpies by 0.06 eV per atom and volumes by 1.7% on average. Its competing phases and elements may have used any of our builds. Put on one zero, their energies agreed within 0.13 meV per atom in nine of ten, but about one magnetic run in fifty ended in another state."}}, "run_times": {"relaxation_and_ground_state": ["The learned potential PET-MAD, first guess at the structure, which DFT may not use (18 atoms): 16 s on 4 vCPUs (AMD EPYC).", "Our DFT code, r²SCAN+rVV10 single point, 2 runs (18 atoms, 18 k-points, spin-polarised): 10 to 14 s each on 16 vCPUs (Intel Xeon).", "Our DFT code, r²SCAN+rVV10 single point (18 atoms, 18 k-points): 24 s on 4 vCPUs (Intel Xeon).", "Our DFT code, r²SCAN+rVV10 relaxation, 5 runs (18 atoms): from 11 s (18 k-points, 2 steps) to 26 s (12 k-points, 11 steps) on 16 vCPUs (Intel Xeon), summing to 94 s.", "Our DFT code, r²SCAN+rVV10 single point with band energies, 2 runs (18 atoms, 24 k-points): 12 s (bands at 33 k-points) and 14 s (bands at 72 k-points) on 16 vCPUs.", "Our DFT code, r²SCAN+rVV10+SOC single point with band energies (18 atoms, 18 k-points, bands at 13 k-points): 39 s on 16 vCPUs (Intel Xeon).", "Together these used 51 vCPU-minutes."]}}